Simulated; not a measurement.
{"formula": "CaPaAsO2", "space_group": "I4mm", "property": "Bader charges", "method": {"name": "r²SCAN, with Bader's analysis of the density", "program": "our DFT code", "known_error": "In our tests on over 100 crystals, our DFT code's and VASP's mean charges of an element differed by 0.01 e in the median, and by about 0.3 e at most, in perchlorates, where our DFT code's match a calculation with all the electrons."}, "notes": ["A Bader charge is not an oxidation state: in a salt it's usually smaller, and in an alloy it also counts how the atoms share the space.", "Our own script averages the atoms' charges, and gives any maximum of the density on a bond between two like atoms of a non-metal or metalloid to those atoms.", "The values leave out spin–orbit coupling.", "The remaining notes are on the crystal's structure and ground state.", "Few compounds of Pa have been made, so a missing competing phase is likelier than usual.", "The ground state's two gaps alone don't show whether spin–orbit coupling has inverted the bands.", "Where empty 5f levels set the gap, that in r²SCAN can be far narrower than a hybrid functional's, and we haven't tested it against measurement.", "With spin–orbit coupling a gap in r²SCAN is usually too narrow, unless the bands are inverted, so it needn't be nearer the real one than the gap without."], "structure": {"cell": {"a": 3.8, "c": 12.187}, "sites": [["Ca", "2a", 0, 0, 0], ["Pa", "2a", 0, 0, 0.2984], ["As", "2a", 0, 0, 0.6604], ["O", "4b", 0, 0.5, 0.3882]], "relaxed_in": "r²SCAN", "starting_structure": "a calculated one from the Alexandria database"}, "values": {"mean_charges_e": {"Ca": 1.54, "Pa": 2.53, "As": -1.48, "O": -1.29}, "mean_basin_volumes_Å3": {"Ca": 12.7, "Pa": 17.8, "As": 33.1, "O": 12.2}}, "ground_state": {"method": "r²SCAN", "program": "our DFT code", "energy_above_hull_meV_per_atom": 35, "magnetic_order": "none"}, "run_times": {"this_property": ["Our DFT code, r²SCAN single point with Bader charges (5 atoms, 400 k-points): 20 s on 4 vCPUs (Intel Xeon)."]}}